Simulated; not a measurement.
{"formula": "YCrB4", "space_group": "Pbam", "property": "surface energy and work function", "of": {"face": "(2 1 1)", "termination": "YCrB4, with YCrB4 at 0.79 Å beneath it as cut"}, "method": {"name": "r²SCAN on a slab", "program": "dft", "known_error": "In our r²SCAN tests on four faces of Fe and Ni, work functions were 0.25 to 1.0 eV too low, and Fe's mean surface energy matched measurement; other magnets' are untested."}, "notes": ["The slab was started in the crystal's magnetic order, and no other was tried at the face.", "The surface stress is rough: in our test on one face of a metal, it went from 0.8 to 1.9 N/m with the mesh and the thickness.", "The moments are sizes, for each element's outermost atoms, however deep those lie. Each is within a sphere whose radius is about 0.4 of its atom's shortest bond, so a change in that bond at the face changes the value by that alone.", "The cut breaks 26.2 Y–B (2.62 to 2.75 Å), 18.7 Cr–B (2.28 to 2.31 Å), 9.4 Y–Cr (3.06 to 3.09 Å), 7.5 B–B (1.72 to 1.83 Å), 3.7 Y–Y (3.46 Å) and 0.9 Cr–Cr (2.42 Å) bonds per nm², for the two new faces together.", "The slab is bare and stoichiometric. A learned potential (PET-OMat) chose its cut and starting positions, from which r²SCAN relaxed it. A reconstruction may have been missed, and no other thickness was tried.", "The remaining notes are on the crystal's structure and ground state.", "r²SCAN can give a metal moments that are too large, or that the real one lacks, and can choose the wrong order."], "values": {"surface_energy_J_per_m2": 2.55, "work_function_eV": 4.07, "tensile_surface_stress_averaged_over_directions_N_per_m": 1.5, "outer_atoms_move_out_from_slab_middle_A": {"Y": 0.09, "B": {"least": -0.25, "greatest": -0.08}, "Cr": -0.07}, "moment_within_spheres_of_topmost_atoms_μB": {"Cr": 2.28}, "their_moment_within_spheres_in_the_crystal_μB": {"Cr": 1.66}}, "structure": {"cell": {"a": 5.942, "b": 11.49, "c": 3.458}, "sites": [["Y", "4g", 0.1238, 0.1513, 0], ["Cr", "4g", 0.1262, 0.4173, 0], ["B", "4h", 0.0251, 0.691, 0.5], ["B", "4h", 0.113, 0.5465, 0.5], ["B", "4h", 0.1378, 0.9678, 0.5], ["B", "4h", 0.2179, 0.8155, 0.5]], "relaxed_in": "r²SCAN", "starting_structure": "a measured one from the Crystallography Open Database", "slab": {"atoms": 120, "thickness_A": 11.1, "surface_cell": {"a": 9.12, "b": 12.0, "gamma": 77.4}}}, "ground_state": {"method": "r²SCAN", "program": "dft", "energy_above_hull_meV_per_atom": 0, "magnetic_order": "antiferromagnetic"}, "run_times": {"this_property": ["The learned potential PET-OMat, first guess at the structure, which DFT may not use (24 atoms): 9 s on 4 vCPUs (AMD EPYC).", "The learned potential PET-OMat, screening and relaxations of candidate slabs, 4 runs: from 37 s (at most 96 atoms, 1 face) to 3.2 min (at most 96 atoms, 12 faces) on 16 vCPUs, summing to 7.9 min.", "r²SCAN relaxation in a fixed cell, 3 runs (spin-polarised, cell with vacuum): from 66 s (24 atoms, 77 k-points, 7 steps) to 8.4 min (120 atoms, 16 k-points, 5 steps) on 16 vCPUs (AMD EPYC), summing to 12 min.", "r²SCAN single point (120 atoms, 30 k-points, spin-polarised, cell with vacuum): 6.3 min on 32 vCPUs (AMD EPYC).", "r²SCAN single point, 5 runs (spin-polarised): from 68 s (24 atoms, 160 k-points, cell with vacuum) to 3.3 min (24 atoms, 900 k-points) on 16 vCPUs (AMD EPYC), summing to 10 min.", "Together these used 11 vCPU-hours.", "These runs were for 3 cuts of its faces together."]}}